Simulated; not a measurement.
{"formula": "Ba2CaGa2P4", "space_group": "C2/m", "property": "spin–orbit splittings at the band edges", "method": {"name": "r²SCAN with spin–orbit coupling", "program": "dft", "known_error": "In our tests on 11 semiconductors with no atom heavier than tellurium, r²SCAN's split-off energies were typically 5% under the measured ones (in Carrier and Wei, arXiv:cond-mat/0403409), while its gaps are usually too narrow, and its spin splittings have had only one test against measurement (Sakano et al., arXiv:1205.3005)."}, "notes": ["The bands, and so the gap, were made self-consistent with spin–orbit coupling, with no atom moved.", "The crystal has an inversion, which with time reversal keeps every level twofold, so no band's spins are split.", "Coordinates of k are in the reciprocal axes of the conventional cell."], "caution": "The crystal's structure or ground state is in some doubt; see the notes after the results.", "structure": {"cell": {"a": 15.546, "b": 4.024, "c": 7.554, "beta": 109.68}, "sites": [["Ba", "4i", 0.1253, 0, 0.549], ["Ca", "2a", 0, 0, 0], ["Ga", "4i", 0.3331, 0, 0.0229], ["P", "4i", 0.2109, 0, 0.1758], ["P", "4i", 0.4757, 0, 0.2511]], "relaxed_in": "r²SCAN+rVV10", "starting_structure": "a calculated one from the Alexandria database"}, "values": {"r²SCAN_gap_without_the_coupling_eV": 0.49, "r²SCAN_gap_with_the_coupling_eV": 0.49, "valence_top_at": "near k = (0.99, 0.11, 0)", "conduction_bottom_at": "zone-boundary point k = (1, 0, 0)", "valence_spin_splitting_meV": 0, "valence_spin_splitting_coefficient_α_eV_Å": 0, "conduction_spin_splitting_meV": 0, "conduction_spin_splitting_coefficient_α_eV_Å": 0}, "ground_state": {"method": "r²SCAN+rVV10", "program": "dft", "energy_above_hull_meV_per_atom": 0, "magnetic_order": "none"}, "notes_on_the_results": {"notes": ["Without the coupling, neither edge is a threefold level that lies clear of the other bands, so no split-off energy is given.", "The remaining notes are on the crystal's structure and ground state.", "In r²SCAN+rVV10, a gap as narrow as this crystal's is often half the real one, or less."]}, "run_times": {"this_property": ["r²SCAN single point, 2 runs (9 atoms): 6 s (48 k-points) and 16 s (200 k-points) on 4 vCPUs (AMD EPYC).", "r²SCAN single point with band energies (9 atoms, 108 k-points, bands at 179 k-points): 10 s on 16 vCPUs (AMD EPYC).", "r²SCAN single point with band energies, 2 runs (9 atoms, 108 k-points): 10 s (bands at 49 k-points) and 16 s (bands at 26 k-points) on 4 vCPUs (AMD EPYC).", "r²SCAN+SOC single point with band energies (9 atoms, 80 k-points, with a search for the band edges over many further k-points): 18 s on 16 vCPUs (AMD EPYC).", "Together these used 11 vCPU-minutes."]}}